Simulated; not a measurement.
{"formula": "Y3Mg3Ir2Pt", "space_group": "P-62m", "property": "Mössbauer parameters", "of": {"nucleus": "193Ir"}, "method": {"name": "r²SCAN", "program": "dft", "known_error": "These runs use's own PAW data, which differ from the ground state's."}, "notes": ["Spin–orbit coupling is left out, which can move the gradients at and beside Ir and Pt. In our tests it moved some heavy elements' by next to nothing, and Bi's in Bi₂Se₃ by over half."], "values": {"sites": {"Ir": {"isomer_shift_mm_per_s": 2.19, "quadrupole_splitting_mm_per_s": 2.48, "Vzz_1e21_V_per_m2": 16.1, "asymmetry": 0, "Vzz_axis": "along c"}}}, "structure": {"cell": {"a": 7.299, "c": 4.031}, "sites": [["Y", "3f", 0.4132, 0, 0], ["Mg", "3g", 0.7533, 0, 0.5], ["Ir", "2d", "1/3", "2/3", 0.5], ["Pt", "1a", 0, 0, 0]], "relaxed_in": "r²SCAN", "starting_structure": "a calculated one from the Open Quantum Materials Database"}, "ground_state": {"method": "r²SCAN", "program": "dft", "energy_above_hull_meV_per_atom": 0, "magnetic_order": "none"}, "notes_on_the_results": {"notes": ["The parameters are for atoms at rest. Velocities are for the γ ray of 73 keV. The splitting has the sign of eQVzz, for the ground level's tabulated quadrupole moment Q of +751 mb (Stone, IAEA, INDC(NDS)-0833, 2021).", "By Löwdin's projections in the DFT code, Ir's d orbitals hold 8.41 electrons, and dxy + dx²−y² − (dxz + dyz)/2 − dz² is +0.04, with z along the axis of Vzz. These counts move charge from anions to cations, so they compare only between sites with like neighbours, and to about 0.03 electron. A positive imbalance makes Vzz more positive, but uneven p orbitals, which aren't counted, often outweigh it.", "The isomer shift is against Ir metal, from the density at the nucleus by a straight line that is fitted to the measured shifts of 7 sites. So few sites make the known error itself unsure, and five of them are complex ions, which we calculated in salts of our own choice."]}, "run_times": {"this_property": ["r²SCAN single point with electric field gradients (9 atoms, 2,420 k-points): 1.9 min on 4 vCPUs (Intel Xeon).", "r²SCAN single point with electric field gradients on a coarser k-mesh as a check (9 atoms, 1,296 k-points): 82 s on 4 vCPUs (Intel Xeon).", "r²SCAN single point (9 atoms, 588 k-points): 28 s on 4 vCPUs (AMD EPYC).", "Together these used 15 vCPU-minutes."]}}